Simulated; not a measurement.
{"formula": "SrTmCuSe3", "space_group": "Cmcm", "property": "electric field gradients and quadrupole couplings", "method": {"name": "r²SCAN", "program": "our DFT code", "known_error": "In our tests on 74 crystals, 83 quadrupole couplings of various elements lay typically 10% from the measured ones, and within 25% four times in five, though small ones can be far off."}, "notes": ["The gradients are for atoms at rest. Vzz is the tensor's principal value of largest size. A coupling is the size of eQVzz/h, for the isotope's tabulated quadrupole moment Q (Stone, IAEA, INDC(NDS)-0833, 2021). A site's number counts its element's sites in the structure's order.", "Any hyperfine field from the 4f moments of Tm is left out.", "The remaining notes are on the crystal's structure and ground state.", "Tm is calculated as trivalent, with its 4f electrons held in the core, so their moment and levels are left out. Its PAW file is pslibrary's, regenerated with an added f projector that was set by agreement with VASP.", "Tm's empty 4f level may really lie below the conduction band, and narrow the gap.", "r²SCAN puts Cu's and Ag's filled d levels too high, so such a compound's gap is typically 0.6 to 1.1 eV too narrow, and can close."], "caution": "Some of these results are doubtful; see the notes after them.", "values": {"sites": {"Sr": {"Vzz_1e21_V_per_m2": 1.99, "asymmetry": 0.96, "isotope": "87Sr", "quadrupole_coupling_size_MHz": 14.7, "highest_NQR_line_MHz": 2.25}, "Tm": {"Vzz_1e21_V_per_m2": null}, "Cu": {"Vzz_1e21_V_per_m2": 1.05, "asymmetry": 0.66, "Vzz_axis": "along a", "isotope": "63Cu", "quadrupole_coupling_size_MHz": 5.61, "highest_NQR_line_MHz": 3.0}, "Se1": {"Vzz_1e21_V_per_m2": -7.44, "asymmetry": 0.77}, "Se2": {"Vzz_1e21_V_per_m2": 8.39, "asymmetry": 0.09}}}, "structure": {"cell": {"a": 4.055, "b": 13.528, "c": 10.473}, "sites": [["Sr", "4c", 0, 0.2486, 0.25], ["Tm", "4a", 0, 0, 0], ["Cu", "4c", 0, 0.5282, 0.25], ["Se", "4c", 0, 0.9228, 0.25], ["Se", "8f", 0, 0.363, 0.5644]], "relaxed_in": "r²SCAN", "starting_structure": "a calculated one from the Alexandria database"}, "ground_state": {"method": "r²SCAN", "program": "our DFT code", "energy_above_hull_meV_per_atom": 0, "magnetic_order_without_4f_moments": "none"}, "notes_on_the_results": {"notes": ["In 10²¹ V/m², Vzz comes out as +1.69 (asymmetry 0.97) at Tm. That isn't given as a value, since the 4f electrons are frozen as a round shell, which leaves out their own gradient.", "By Löwdin's projections, Cu's d orbitals hold 9.80 electrons, and dxy + dx²−y² − (dxz + dyz)/2 − dz² is −0.01, with z along the axis of Vzz. These counts move charge from anions to cations, so they compare only between sites with like neighbours, and to about 0.03 electron. A positive imbalance makes Vzz more positive, but uneven p orbitals, which aren't counted, often outweigh it.", "Where the asymmetry is near 1, Vzz's sign and axis say little."]}, "run_times": {"this_property": ["Our DFT code, r²SCAN single point with electric field gradients (12 atoms, 144 k-points): 14 s on 4 vCPUs (AMD EPYC).", "Our DFT code, r²SCAN single point (12 atoms, 144 k-points): 46 s on 4 vCPUs (Intel Xeon).", "Together these used 4.0 vCPU-minutes."]}}